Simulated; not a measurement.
{"what": "The passage of one Ag atom through monolayer 1H-MoS₂ with a vacancy of one Mo and all its six S neighbours.", "series": ["Metals through monolayer 1H-MoS₂ with a vacancy of one Mo and all its six S neighbours (the metal changes)", "Ag through openings in monolayer 1H-MoS₂ (the opening changes)"], "method": "Plane-wave PAW DFT in our DFT code, with a smooth cutoff about 450 eV, Gaussian smearing of 0.01 eV, a dipole correction and a search for lower electronic states at each minimum and top. Structures, and every value that names no other method, are from r²SCAN+rVV10 on Γ alone, at its own lattice constant. The values of HSE06+rVV10, rev-vdW-DF2, RPBE are single points at those structures, and not their own minima or saddles. HSE06's rVV10 has our DFT code's own fitted damping. RPBE has no dispersion. Each value under energies includes the change that r²SCAN+rVV10 gave on a Γ-centred 3×3 k-mesh. The periodic cell is neutral, with one guest, and the sheet free-standing, with no substrate, metal film or field. Energies are static, with no zero-point or thermal terms, and with collinear spin and no spin–orbit coupling.", "search": "The learned potential PET-MAD-S 1.6 proposed the structures: it dropped the atom on up to ten spots of each face (or of one, where they're alike) and put it at 16 random places in the sheet, all within 3.8 Å of the defect's middle. The minima and tops given here were then relaxed in r²SCAN+rVV10, with every atom free and the cell fixed, the tops by a climbing elastic band. The atom was also dropped into the widest channel in r²SCAN+rVV10 itself. The path is the lowest over all those hops, which may be joined through copies by symmetry. Hops that looked far lower than the highest weren't climbed. No path was tried on which the atom stays behind in place of one of the sheet's, so a lower route may exist.", "lab_check": "The barriers are unchecked, as we found no measured one for a metal's passage through a known opening. Against related measurements, mostly on supported sheets or bulk crystals, r²SCAN+rVV10 missed two of our marks. Taking a top under the free atom's energy plus 0.3 eV as passable, it gave 4 of 5 reported outcomes (3 of them inferred with DFT's help), but not the only one that was blocked, Au at bilayer silica. For K on graphene it gave a binding 46% (0.46 eV) stronger, and a height just over 7% lower, than those on graphite, against marks of 25% and 7%. It met our marks on 6 bond lengths in graphene's holes (1.2% off on average; 4 are EXAFS fits of N-doped carbon powders) and on adatoms' sites and magnetism (5 of 6 right, but not Co's site).", "known_errors": "The search can miss a lower path or minimum. A second one, with other random starts and twice the effort, moved 5 of 58 random cases' barriers by over 0.1 eV: one down by 0.4 eV (53%), and four up by 8 to 14%. Another learned potential led DFT to a barrier over 0.1 eV lower in 2 of 27 (by 4 to 5%), and to such a deeper minimum in 1 of 28 (by 7% of its binding). Cells about twice as large moved 10 barriers by 0.05 eV on average (1.5% of their mean, but 45% of the smallest), and their binding energies by up to 7%, though the cases that depend most on the k-mesh weren't among them. In 4 cases VASP, on the same structures, differed by up to 0.02 eV in the barrier (at most 8%) and up to 0.13 eV in the binding energy (29% of that one).", "definitions": "A minimum counts if the guest has pulled none of the sheet's atoms from its place and lies within 4.6 Å of the defect's axis, or else only where no other was found. A landing is the lowest such one that an atom dropped from that side relaxed into, which can lie within the sheet, or at which the proposed paths stopped at over 2.1 Å from the middle on that side, if the way from there has the same top. A barrier is the path's top over that landing, so it leaves out the energy to get away again afterwards. The binding energy is the free atom's and the empty sheet's, less that of the deepest minimum that counts, which needn't lie on the path. A height is over the sheet's middle plane, as that lies about the atom. The solid metal is fcc Ag.", "empty_sheet": {"cell": "Mo26S48", "unstrained_lattice_constant_A": 3.172, "faces_are_alike": true, "widest_straight_channel_radius_to_the_nuclei_A": 3.09, "cell_moment_muB": {"r²SCAN+rVV10": 6.0, "HSE06+rVV10": 6.0, "rev-vdW-DF2": 6.0, "RPBE": 6.0}, "highest_filled_and_lowest_empty_level_from_the_upper_vacuum_eV": {"r²SCAN+rVV10": [-5.71, -5.42], "HSE06+rVV10": [-6.04, -5.33]}, "about": "This is the lowest form that was found from starts near the plain cut. One whose atoms have hopped to other sites could be lower.", "largest_move_as_the_opening_relaxed_A": 0.31}, "free_atom_moment_muB": {"r²SCAN+rVV10": 1.0, "HSE06+rVV10": 1.0, "rev-vdW-DF2": 1.0, "RPBE": 1.0}, "outcome": "From above the atom relaxes as far as it does from below, so no barrier was found on the way in. What holds it back is the depth of its minimum. In r²SCAN+rVV10 the opening holds the atom 3.8 eV more tightly than the perfect sheet does, so getting away costs more than passing.", "energies": {"barrier_from_above_eV": {"r²SCAN+rVV10": 0.0}, "binding_energy_eV": {"r²SCAN+rVV10": 4.69, "HSE06+rVV10": 4.43, "rev-vdW-DF2": 4.41, "RPBE": 3.65}, "deepest_minimum_over_the_solid_metal_eV": {"r²SCAN+rVV10": -1.52}, "deepest_minimum_over_an_adatom_on_the_perfect_sheet_eV": {"r²SCAN+rVV10": -3.82, "HSE06+rVV10": -3.71, "rev-vdW-DF2": -3.7, "RPBE": -3.49}}, "agreement": {"binding_energy": "The 4 functionals span 1.04 eV (22% of r²SCAN+rVV10's value), and agree on the sign."}, "landing_from_above": {"height_A": -0.0, "nearest_neighbours_A": {"Mo": [3.02, 3.02, 3.02, 3.02, 3.03, 3.03]}, "guest_hirshfeld_moment_muB": 0.17, "guest_bader_charge_e": -0.27, "largest_move_of_a_sheet_atom_A": 0.13, "cell_moment_muB": {"r²SCAN+rVV10": 5.0, "HSE06+rVV10": 1.0, "rev-vdW-DF2": 1.0, "RPBE": 5.0}, "highest_filled_and_lowest_empty_level_from_the_upper_vacuum_eV": {"r²SCAN+rVV10": [-5.84, -5.51], "HSE06+rVV10": [-6.11, -5.53]}}, "structures": {"about": "Cartesian positions in Å, from r²SCAN+rVV10, of the guest and of 24 of the sheet's atoms about its way.", "cell": [[14.276, 8.242, 0.0], [-14.276, 8.242, 0.0], [0.0, 0.0, 17.0]], "empty": ["Mo 3.09 -0.19 0.00", "S 4.68 -0.92 1.57", "S 4.68 -0.92 -1.57", "S -2.93 1.67 1.52", "S -2.93 1.67 -1.52", "Mo -1.41 2.75 0.00", "S -1.55 4.52 1.56", "S -1.55 4.52 -1.56", "Mo 1.41 2.75 0.00", "S 2.93 1.67 1.52", "S 2.93 1.67 -1.52", "S 1.55 4.52 1.56", "S 1.55 4.52 -1.56", "Mo -1.73 -2.60 0.00", "S 0.00 -3.36 1.51", "S 0.00 -3.36 -1.51", "Mo 1.73 -2.60 0.00", "S 3.16 -3.60 1.57", "S 3.16 -3.60 -1.57", "S -3.16 -3.60 1.57", "S -3.16 -3.60 -1.57", "S -4.68 -0.92 1.57", "S -4.68 -0.92 -1.56", "Mo -3.09 -0.19 0.00"], "landing_from_above": ["Ag 0.00 0.00 0.00", "Mo 3.02 -0.12 0.00", "S 4.65 -0.90 1.55", "S 4.65 -0.90 -1.55", "S -2.94 1.70 1.55", "S -2.94 1.70 -1.55", "Mo -1.41 2.68 0.00", "S -1.55 4.48 1.55", "S -1.55 4.48 -1.55", "Mo 1.41 2.68 0.00", "S 2.94 1.70 1.55", "S 2.94 1.70 -1.55", "S 1.55 4.48 1.55", "S 1.55 4.48 -1.55", "Mo -1.61 -2.56 0.00", "S 0.00 -3.40 1.55", "S 0.00 -3.40 -1.55", "Mo 1.61 -2.56 0.00", "S 3.10 -3.58 1.55", "S 3.10 -3.58 -1.55", "S -3.10 -3.58 1.55", "S -3.10 -3.58 -1.55", "S -4.65 -0.90 1.55", "S -4.65 -0.90 -1.55", "Mo -3.02 -0.12 0.00"]}, "run_times": ["relaxation with r²SCAN+rVV10 in our DFT code (3 atoms): 6 s on 8 vCPUs (AMD EPYC).", "starting structures, relaxed by the learned potential PET-MAD-S 1.6 (74 atoms): 49 s on 4 vCPUs (AMD EPYC).", "r²SCAN+rVV10 relaxations in our DFT code, with searches for lower electronic states, 22 runs (74 to 75 atoms): 299 to 1,547 s each on 16 vCPUs (AMD EPYC, Intel Xeon).", "a search for resting places and paths, by the learned potential PET-MAD-S 1.6 (75 atoms): 205 s on 8 vCPUs (AMD EPYC).", "single points in our DFT code, with searches for lower electronic states, by r²SCAN+rVV10, rev-vdW-DF2, RPBE, 3 runs (1 to 75 atoms): 30 to 1,962 s each on 16 vCPUs (AMD EPYC).", "HSE06+rVV10 single point in our DFT code, started from r²SCAN+rVV10's, with searches for lower electronic states, 2 runs (74 to 75 atoms): 161 to 182 s each on one H200.", "HSE06+rVV10 single point in our DFT code, started from r²SCAN+rVV10's, with searches for lower electronic states (1 atoms): 14 s on one H100.", "r²SCAN+rVV10 relaxation of the solid metal in our DFT code (1 atoms): 7 s on 8 vCPUs (AMD EPYC)."]}